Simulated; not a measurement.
{"series": "O₂ molecules in amorphous In–Ga–Zn oxides with In:Ga = 1:1", "what_changes": "Zn's share of the cations, and the rate of cooling where the members' names differ in it", "about": "These values are gathered from the members' own records, and the series may have further members that aren't given here. A pair of members is compared in the methods that have both. The methods disagree on it if two put it in opposite orders, each by more than any stated margin, and it's otherwise too close to tell if one is within that margin. Signs are counted likewise. A percentage is null where the mean size is within the margin. Agreement between methods doesn't show that they're right.", "quantities": [{"quantity": "the mean over sites of the barrier of the lowest hop found at charge 0 (O₂ moves to another place), in eV"}, {"quantity": "the mean over sites of log10 of the rate per second of the lowest hop found at charge 0 (O₂ moves to another place), at 400 °C", "methods_and_checks": ["Plane-wave PAW DFT in our DFT code, in periodic amorphous cells of about 72 metal atoms that a learned potential quenched and r²SCAN relaxed. r²SCAN found the structures, and the hybrids are single points there. DD-PBE0 has 1/ε∞ of exact exchange, and HISS is a double range-separated hybrid. Each site is an O that was chosen beside its cell's widest void. \"HSE06, relaxed\" is no single point, but has each structure converged again in HSE06. At each charge DFT relaxed starting structures about the site. Where a first round of those gave a form of the wanted sort, with an even number of electrons, a learned potential proposed more. The lowest form of that sort was taken, which needn't be the lowest in the cell. Where hops were searched, it then settled, step by step, into any lower minimum that it reaches with its charge kept, either over less than 0.2 eV or, if that minimum is no hop away, by a way no higher than its lowest hop. The film wasn't annealed about it. The two added O stay bonded: as a molecule at 0, a superoxide at −1 and a peroxide at −2. Unlike other even forms, the molecule was relaxed with spin, as a triplet, and has to keep at least 1.4 of its spin of 2 on its own atoms. Two separate added O may lie lower, and so may the charge −4, as two oxide ions. The first starts lay within about 3.5 Å of the chosen O, and were followed wherever they relaxed to. No dispersion correction was added, which would lower a molecule's energy in the film. Its turning and rattling are treated as harmonic vibrations, which is crude in a wide void. A hop moves the defect by over 1.5 Å, or changes which anions are bonded to each other. It keeps its charge all the way, and in r²SCAN has a barrier back of at least 0.15 eV. Ways on which the charge leaves for a band weren't aimed at, and don't count. A hop may only cross the void that it's in, and leaving that can take several times as much, so the lowest doesn't show how mobile it is. It starts beside its cell's widest void, so the barriers to leaving that are probably higher than those between narrower places. Only the triplet's moves to other voids were aimed at, and at most sites only to those in which the molecule has at least 1.6 of its spin. That shuts out narrow voids, and any where it shares its spin with the film's O. A way counts if it keeps 1.4 at every minimum, though it may have less at a saddle. Splitting, or bonding to the film's O as a singlet, may be easier. A hop's barrier is r²SCAN's highest saddle over the start, with no zero-point energy or correction for images. Where it has several, those within 0.1 eV of that one were tested too, and some lower ones, as where its prefactor is large. Its rate adds the waiting time over any of them that lengthens the wait by a quarter or more in some method. An untested one may still be the slowest. A rate is along that one way, and counts no time in any minimum but the start. A hop's end may fall further. A single hop may be undone, so these aren't the activation energies of diffusion. A hop is a site's lowest of its sort in r²SCAN, even where the defect would sooner ionise. A site has no value where none of that sort was converged, and may have none where its search suggests a lower one, so those that have one needn't be typical. Nor has it one in a method in which the hop is shallow, with a filled level at its start or a counted saddle over the conduction edge or within 0.3 eV of it. Of a site's hops that end with the same sort of bonds among anions, only the lowest counts, and none does where a lower way was left unjoined. Rates are from harmonic transition-state theory with quantum modes and no thermal expansion, times Skodje and Truhlar's tunnelling factor for a parabolic barrier. A prefactor is one saddle's rate divided by exp(−barrier/kT), so it includes the zero-point energy, which the barrier leaves out. Every method's rate has r²SCAN's prefactor, in which any other mode within 15 cm⁻¹ of zero counts as 15. Two sites that lead to one form and hop count once. The methods share their sites, so they can agree on a difference that is only the sites' scatter. At 14 sites of seven such defects in two compositions, r²SCAN's search was repeated with about twice the starts and paths. Two, of F and Cl in an O's place, found lower starts and hadn't ended. Of the others' 14 lowest barriers, eight stayed within 0.05 eV, and six fell, by 3 to 23%, so a lower hop is often missed. Converged again in cells four times as large, in r²SCAN at the lower cutoff, 13 barriers moved by 0.06 eV (root mean square; 4% of their mean), and one of them by about 20%. Another, which moves 26 atoms, didn't converge there. At the same structures, 94 r²SCAN barriers, none of them O₂'s, differed in VASP by 0.05 eV (root mean square; 4% of their mean), and the oxide ion's by 9%. Against the RPA at the same structures, 131 barriers of F, Cl, N₂ and the oxide ion differed by 8% in r²SCAN, 4% in HSE06, 5% in DD-PBE0 and 14% in HISS (root mean squares, over their mean of 1.3 eV). These defects' prefactors weren't tested, and nor was the harmonic approximation. We know of no measured barrier or rate that is surely this defect's, so these values are unchecked."], "members": [{"member": "In:Ga:Zn = 1:1:0, cooled at 10 K/ps", "note": "Over 4 of 8 sites, with a standard error of about 2.37. Those that have it needn't be typical. At 4 of them, in some method and with electrons at the conduction edge, the defect may sooner change its charge.", "r²SCAN": -6.6, "HSE06": -8.0, "DD-PBE0": -8.2, "HISS": -9.5, "HSE06, relaxed": -7.7}, {"member": "In:Ga:Zn = 1:1:1, cooled at 10 K/ps", "note": "Over 5 of 8 sites, with a standard error of about 2.71. Those that have it needn't be typical. At 5 of them, in some method and with electrons at the conduction edge, the defect may sooner change its charge.", "r²SCAN": -2.3, "HSE06": -3.5, "DD-PBE0": -3.6, "HISS": -4.1, "HSE06, relaxed": -3.3}, {"member": "In:Ga:Zn = 1:1:2, cooled at 30 K/ps", "note": "Over 6 of 8 sites, with a standard error of about 1.56. Those that have it needn't be typical. At 6 of them, in some method and with electrons at the conduction edge, the defect may sooner change its charge.", "r²SCAN": -0.4, "HSE06": -1.7, "DD-PBE0": -1.8, "HISS": -2.5, "HSE06, relaxed": -1.6}], "agreement": {"margin": 3.83, "all methods": {"on_each_member's_sign": {"agree": 1, "disagree": 0, "too_close_to_tell": 2}, "on_each_pair's_order": {"agree": 2, "disagree": 0, "too_close_to_tell": 1}}, "HSE06 against r²SCAN": {"on_each_member's_sign": {"agree": 1, "disagree": 0, "too_close_to_tell": 2}, "on_each_pair's_order": {"agree": 2, "disagree": 0, "too_close_to_tell": 1}, "mean_difference": -1.3, "mean_absolute_difference_as_percent_of_the_mean_size": null, "mean_absolute_difference_in_changes_between_members_as_percent_of_their_mean_size": 3.2}, "DD-PBE0 against r²SCAN": {"on_each_member's_sign": {"agree": 1, "disagree": 0, "too_close_to_tell": 2}, "on_each_pair's_order": {"agree": 2, "disagree": 0, "too_close_to_tell": 1}, "mean_difference": -1.43, "mean_absolute_difference_as_percent_of_the_mean_size": null, "mean_absolute_difference_in_changes_between_members_as_percent_of_their_mean_size": 4.8}, "HISS against r²SCAN": {"on_each_member's_sign": {"agree": 1, "disagree": 0, "too_close_to_tell": 2}, "on_each_pair's_order": {"agree": 2, "disagree": 0, "too_close_to_tell": 1}, "mean_difference": -2.27, "mean_absolute_difference_as_percent_of_the_mean_size": null, "mean_absolute_difference_in_changes_between_members_as_percent_of_their_mean_size": 17.7}, "HSE06, relaxed against r²SCAN": {"on_each_member's_sign": {"agree": 1, "disagree": 0, "too_close_to_tell": 2}, "on_each_pair's_order": {"agree": 2, "disagree": 0, "too_close_to_tell": 1}, "mean_difference": -1.1, "mean_absolute_difference_as_percent_of_the_mean_size": null, "mean_absolute_difference_in_changes_between_members_as_percent_of_their_mean_size": 3.2}}}, {"quantity": "the mean over sites of the level (0/−2) from the conduction edge, in eV", "methods_and_checks": ["Plane-wave PAW DFT in our DFT code, in periodic amorphous cells of about 72 metal atoms that a learned potential quenched and r²SCAN relaxed. r²SCAN found the structures, and the hybrids are single points there. DD-PBE0 has 1/ε∞ of exact exchange, and HISS is a double range-separated hybrid. Each site is an O that was chosen beside its cell's widest void. \"HSE06, relaxed\" is no single point, but has each structure converged again in HSE06. At each charge DFT relaxed starting structures about the site. Where a first round of those gave a form of the wanted sort, with an even number of electrons, a learned potential proposed more. The lowest form of that sort was taken, which needn't be the lowest in the cell. Where hops were searched, it then settled, step by step, into any lower minimum that it reaches with its charge kept, either over less than 0.2 eV or, if that minimum is no hop away, by a way no higher than its lowest hop. The film wasn't annealed about it. The two added O stay bonded: as a molecule at 0, a superoxide at −1 and a peroxide at −2. Unlike other even forms, the molecule was relaxed with spin, as a triplet, and has to keep at least 1.4 of its spin of 2 on its own atoms. Two separate added O may lie lower, and so may the charge −4, as two oxide ions. The first starts lay within about 3.5 Å of the chosen O, and were followed wherever they relaxed to. No dispersion correction was added, which would lower a molecule's energy in the film. Its turning and rattling are treated as harmonic vibrations, which is crude in a wide void. A formation energy has the Fermi level at the same method's conduction edge, counts O from ½O₂ at rest, and has Kumagai and Oba's correction for a charge's images. A level (q/q′) is the Fermi level at which those charges' lowest forms tie. Unless they say otherwise, levels are counted from the same method's conduction edge in the perfect cell, with its atoms at rest, so a positive one is in the band. The valence edge is that cell's highest filled level, and a level under it means that the holes would rather be in the band. Two charges' forms may lie at different places, and what is calculated from both then includes the energy of that move. A site that has no such form, as one that traps nothing, has no value. Two sites that lead to one form count once. The methods share their sites, so they can agree on a difference that is only the sites' scatter. At 30 sites of ten such defects in three compositions, r²SCAN's search was repeated with up to twice the starts and other random shakes. Of their 55 forms, 51 kept their energy within 0.05 eV. The other four differed by 0.3 to 0.5 eV (20 to 35% of r²SCAN's mean gap), two each way, so a search can miss a lower form. In cells four times as large, relaxed again in r²SCAN at the lower cutoff and with no new search, 55 formation energies moved by 0.13 eV, and 39 levels by 0.12 (root mean squares; both about 9% of that gap). Those of charged added O, of two holes and of two trapped electrons moved by up to 0.5. At the same structures, 16 r²SCAN levels differed in VASP by 0.04 eV, and 47 formation energies by 0.08 (root mean squares; 3 and 6% of that gap). From each method's conduction edge, 27 two-electron levels of added O, and of N, F or Cl in an O's place, lay on average 0.60 eV higher in r²SCAN than in the RPA with G₀W₀'s edge, and 0.42 higher in HSE06 (20 and 14% of G₀W₀'s gap). DD-PBE0's and HISS's differed from the RPA's by 2 and 4% of it (root mean squares). No energy or level of this defect in an amorphous film was compared with a measurement, so those and their trends with composition are unchecked. We found no sound measured energy of a peroxide of In, Ga or Zn. In crystals, the enthalpies of making Li₂O₂, SrO₂ and BaO₂ from their metals' oxides and O₂ were compared with measured ones, at 298 K and with r²SCAN's harmonic modes. HSE06's were too high by 0.29 eV for each added O (a root mean square; 49% of their size), which misses our bar of 0.2 eV, DD-PBE0's by 49%, HISS's by 41% and r²SCAN's by 27%. HSE06's changes between metals were off by 17% of the measured changes, within our bar of 50%. HSE06's gap of amorphous InGaZnO₄ is 21% under measured ones, and DD-PBE0's and HISS's are 8 to 9% over."], "members": [{"member": "In:Ga:Zn = 1:1:0, cooled at 10 K/ps", "note": "Over 7 of 8 sites, with a standard error of about 0.09. Hops were searched at 8 sites, which lets a form settle lower.", "r²SCAN": -0.37, "HSE06": -0.55, "DD-PBE0": -0.95, "HISS": -0.99, "HSE06, relaxed": -0.58}, {"member": "In:Ga:Zn = 1:1:1, cooled at 10 K/ps", "note": "Over 7 of 8 sites, with a standard error of about 0.07. Hops were searched at 8 sites, which lets a form settle lower.", "r²SCAN": -0.4, "HSE06": -0.6, "DD-PBE0": -1.0, "HISS": -1.04, "HSE06, relaxed": -0.63}, {"member": "In:Ga:Zn = 1:1:2, cooled at 30 K/ps", "note": "Over 8 of 8 sites, with a standard error of about 0.08. Hops were searched at 8 sites, which lets a form settle lower.", "r²SCAN": -0.38, "HSE06": -0.58, "DD-PBE0": -1.0, "HISS": -0.99, "HSE06, relaxed": -0.61}, {"member": "In:Ga:Zn = 1:1:4, cooled at 10 K/ps", "note": "Over 6 of 6 sites, with a standard error of about 0.05. Hops were searched at 6 sites, which lets a form settle lower.", "r²SCAN": -0.33, "HSE06": -0.6, "DD-PBE0": -0.99, "HISS": -1.06, "HSE06, relaxed": -0.61}], "agreement": {"margin": 0.13, "all methods": {"on_each_member's_sign": {"agree": 4, "disagree": 0}, "on_each_pair's_order": {"agree": 0, "disagree": 0, "too_close_to_tell": 6}}, "HSE06 against r²SCAN": {"on_each_member's_sign": {"agree": 4, "disagree": 0}, "on_each_pair's_order": {"agree": 0, "disagree": 0, "too_close_to_tell": 6}, "mean_difference": -0.212, "mean_absolute_difference_as_percent_of_the_mean_size": 57.4, "mean_absolute_difference_in_changes_between_members_as_percent_of_their_mean_size": null}, "DD-PBE0 against r²SCAN": {"on_each_member's_sign": {"agree": 4, "disagree": 0}, "on_each_pair's_order": {"agree": 0, "disagree": 0, "too_close_to_tell": 6}, "mean_difference": -0.615, "mean_absolute_difference_as_percent_of_the_mean_size": 166.2, "mean_absolute_difference_in_changes_between_members_as_percent_of_their_mean_size": null}, "HISS against r²SCAN": {"on_each_member's_sign": {"agree": 4, "disagree": 0}, "on_each_pair's_order": {"agree": 0, "disagree": 0, "too_close_to_tell": 6}, "mean_difference": -0.65, "mean_absolute_difference_as_percent_of_the_mean_size": 175.7, "mean_absolute_difference_in_changes_between_members_as_percent_of_their_mean_size": null}, "HSE06, relaxed against r²SCAN": {"on_each_member's_sign": {"agree": 4, "disagree": 0}, "on_each_pair's_order": {"agree": 0, "disagree": 0, "too_close_to_tell": 6}, "mean_difference": -0.237, "mean_absolute_difference_as_percent_of_the_mean_size": 64.2, "mean_absolute_difference_in_changes_between_members_as_percent_of_their_mean_size": null}}}, {"quantity": "the mean over sites of the level (0/−1) from the conduction edge, in eV", "methods_and_checks": ["Plane-wave PAW DFT in our DFT code, in periodic amorphous cells of about 72 metal atoms that a learned potential quenched and r²SCAN relaxed. r²SCAN found the structures, and the hybrids are single points there. DD-PBE0 has 1/ε∞ of exact exchange, and HISS is a double range-separated hybrid. Each site is an O that was chosen beside its cell's widest void. \"HSE06, relaxed\" is no single point, but has each structure converged again in HSE06. At each charge DFT relaxed starting structures about the site. Where a first round of those gave a form of the wanted sort, with an even number of electrons, a learned potential proposed more. The lowest form of that sort was taken, which needn't be the lowest in the cell. Where hops were searched, it then settled, step by step, into any lower minimum that it reaches with its charge kept, either over less than 0.2 eV or, if that minimum is no hop away, by a way no higher than its lowest hop. The film wasn't annealed about it. The two added O stay bonded: as a molecule at 0, a superoxide at −1 and a peroxide at −2. Unlike other even forms, the molecule was relaxed with spin, as a triplet, and has to keep at least 1.4 of its spin of 2 on its own atoms. Two separate added O may lie lower, and so may the charge −4, as two oxide ions. The first starts lay within about 3.5 Å of the chosen O, and were followed wherever they relaxed to. No dispersion correction was added, which would lower a molecule's energy in the film. Its turning and rattling are treated as harmonic vibrations, which is crude in a wide void. A formation energy has the Fermi level at the same method's conduction edge, counts O from ½O₂ at rest, and has Kumagai and Oba's correction for a charge's images. A level (q/q′) is the Fermi level at which those charges' lowest forms tie. Unless they say otherwise, levels are counted from the same method's conduction edge in the perfect cell, with its atoms at rest, so a positive one is in the band. The valence edge is that cell's highest filled level, and a level under it means that the holes would rather be in the band. Two charges' forms may lie at different places, and what is calculated from both then includes the energy of that move. A site that has no such form, as one that traps nothing, has no value. Two sites that lead to one form count once. The methods share their sites, so they can agree on a difference that is only the sites' scatter. At 30 sites of ten such defects in three compositions, r²SCAN's search was repeated with up to twice the starts and other random shakes. Of their 55 forms, 51 kept their energy within 0.05 eV. The other four differed by 0.3 to 0.5 eV (20 to 35% of r²SCAN's mean gap), two each way, so a search can miss a lower form. In cells four times as large, relaxed again in r²SCAN at the lower cutoff and with no new search, 55 formation energies moved by 0.13 eV, and 39 levels by 0.12 (root mean squares; both about 9% of that gap). Those of charged added O, of two holes and of two trapped electrons moved by up to 0.5. At the same structures, 16 r²SCAN levels differed in VASP by 0.04 eV, and 47 formation energies by 0.08 (root mean squares; 3 and 6% of that gap). From each method's conduction edge, 27 two-electron levels of added O, and of N, F or Cl in an O's place, lay on average 0.60 eV higher in r²SCAN than in the RPA with G₀W₀'s edge, and 0.42 higher in HSE06 (20 and 14% of G₀W₀'s gap). DD-PBE0's and HISS's differed from the RPA's by 2 and 4% of it (root mean squares). No energy or level of this defect in an amorphous film was compared with a measurement, so those and their trends with composition are unchecked. We found no sound measured energy of a peroxide of In, Ga or Zn. In crystals, the enthalpies of making Li₂O₂, SrO₂ and BaO₂ from their metals' oxides and O₂ were compared with measured ones, at 298 K and with r²SCAN's harmonic modes. HSE06's were too high by 0.29 eV for each added O (a root mean square; 49% of their size), which misses our bar of 0.2 eV, DD-PBE0's by 49%, HISS's by 41% and r²SCAN's by 27%. HSE06's changes between metals were off by 17% of the measured changes, within our bar of 50%. HSE06's gap of amorphous InGaZnO₄ is 21% under measured ones, and DD-PBE0's and HISS's are 8 to 9% over."], "members": [{"member": "In:Ga:Zn = 1:1:0, cooled at 10 K/ps", "note": "Over 8 of 8 sites, with a standard error of about 0.09. Hops were searched at 8 sites, which lets a form settle lower.", "r²SCAN": -0.45, "HSE06": -0.65, "DD-PBE0": -1.06, "HISS": -1.13, "HSE06, relaxed": -0.68}, {"member": "In:Ga:Zn = 1:1:1, cooled at 10 K/ps", "note": "Over 7 of 8 sites, with a standard error of about 0.14. Hops were searched at 8 sites, which lets a form settle lower.", "r²SCAN": -0.55, "HSE06": -0.76, "DD-PBE0": -1.18, "HISS": -1.24, "HSE06, relaxed": -0.79}, {"member": "In:Ga:Zn = 1:1:2, cooled at 30 K/ps", "note": "Over 8 of 8 sites, with a standard error of about 0.08. Hops were searched at 8 sites, which lets a form settle lower.", "r²SCAN": -0.4, "HSE06": -0.62, "DD-PBE0": -1.03, "HISS": -0.99, "HSE06, relaxed": -0.65}, {"member": "In:Ga:Zn = 1:1:4, cooled at 10 K/ps", "note": "Over 6 of 6 sites, with a standard error of about 0.07. Hops were searched at 6 sites, which lets a form settle lower.", "r²SCAN": -0.55, "HSE06": -0.85, "DD-PBE0": -1.25, "HISS": -1.31, "HSE06, relaxed": -0.85}], "agreement": {"margin": 0.2, "all methods": {"on_each_member's_sign": {"agree": 4, "disagree": 0}, "on_each_pair's_order": {"agree": 0, "disagree": 0, "too_close_to_tell": 6}}, "HSE06 against r²SCAN": {"on_each_member's_sign": {"agree": 4, "disagree": 0}, "on_each_pair's_order": {"agree": 0, "disagree": 0, "too_close_to_tell": 6}, "mean_difference": -0.232, "mean_absolute_difference_as_percent_of_the_mean_size": 47.7, "mean_absolute_difference_in_changes_between_members_as_percent_of_their_mean_size": null}, "DD-PBE0 against r²SCAN": {"on_each_member's_sign": {"agree": 4, "disagree": 0}, "on_each_pair's_order": {"agree": 0, "disagree": 0, "too_close_to_tell": 6}, "mean_difference": -0.642, "mean_absolute_difference_as_percent_of_the_mean_size": 131.8, "mean_absolute_difference_in_changes_between_members_as_percent_of_their_mean_size": null}, "HISS against r²SCAN": {"on_each_member's_sign": {"agree": 4, "disagree": 0}, "on_each_pair's_order": {"agree": 0, "disagree": 0, "too_close_to_tell": 6}, "mean_difference": -0.68, "mean_absolute_difference_as_percent_of_the_mean_size": 139.5, "mean_absolute_difference_in_changes_between_members_as_percent_of_their_mean_size": null}, "HSE06, relaxed against r²SCAN": {"on_each_member's_sign": {"agree": 4, "disagree": 0}, "on_each_pair's_order": {"agree": 0, "disagree": 0, "too_close_to_tell": 6}, "mean_difference": -0.255, "mean_absolute_difference_as_percent_of_the_mean_size": 52.3, "mean_absolute_difference_in_changes_between_members_as_percent_of_their_mean_size": null}}}, {"quantity": "the mean over sites of the level (−1/−2) from the conduction edge, in eV", "methods_and_checks": ["Plane-wave PAW DFT in our DFT code, in periodic amorphous cells of about 72 metal atoms that a learned potential quenched and r²SCAN relaxed. r²SCAN found the structures, and the hybrids are single points there. DD-PBE0 has 1/ε∞ of exact exchange, and HISS is a double range-separated hybrid. Each site is an O that was chosen beside its cell's widest void. \"HSE06, relaxed\" is no single point, but has each structure converged again in HSE06. At each charge DFT relaxed starting structures about the site. Where a first round of those gave a form of the wanted sort, with an even number of electrons, a learned potential proposed more. The lowest form of that sort was taken, which needn't be the lowest in the cell. Where hops were searched, it then settled, step by step, into any lower minimum that it reaches with its charge kept, either over less than 0.2 eV or, if that minimum is no hop away, by a way no higher than its lowest hop. The film wasn't annealed about it. The two added O stay bonded: as a molecule at 0, a superoxide at −1 and a peroxide at −2. Unlike other even forms, the molecule was relaxed with spin, as a triplet, and has to keep at least 1.4 of its spin of 2 on its own atoms. Two separate added O may lie lower, and so may the charge −4, as two oxide ions. The first starts lay within about 3.5 Å of the chosen O, and were followed wherever they relaxed to. No dispersion correction was added, which would lower a molecule's energy in the film. Its turning and rattling are treated as harmonic vibrations, which is crude in a wide void. A formation energy has the Fermi level at the same method's conduction edge, counts O from ½O₂ at rest, and has Kumagai and Oba's correction for a charge's images. A level (q/q′) is the Fermi level at which those charges' lowest forms tie. Unless they say otherwise, levels are counted from the same method's conduction edge in the perfect cell, with its atoms at rest, so a positive one is in the band. The valence edge is that cell's highest filled level, and a level under it means that the holes would rather be in the band. Two charges' forms may lie at different places, and what is calculated from both then includes the energy of that move. A site that has no such form, as one that traps nothing, has no value. Two sites that lead to one form count once. The methods share their sites, so they can agree on a difference that is only the sites' scatter. At 30 sites of ten such defects in three compositions, r²SCAN's search was repeated with up to twice the starts and other random shakes. Of their 55 forms, 51 kept their energy within 0.05 eV. The other four differed by 0.3 to 0.5 eV (20 to 35% of r²SCAN's mean gap), two each way, so a search can miss a lower form. In cells four times as large, relaxed again in r²SCAN at the lower cutoff and with no new search, 55 formation energies moved by 0.13 eV, and 39 levels by 0.12 (root mean squares; both about 9% of that gap). Those of charged added O, of two holes and of two trapped electrons moved by up to 0.5. At the same structures, 16 r²SCAN levels differed in VASP by 0.04 eV, and 47 formation energies by 0.08 (root mean squares; 3 and 6% of that gap). From each method's conduction edge, 27 two-electron levels of added O, and of N, F or Cl in an O's place, lay on average 0.60 eV higher in r²SCAN than in the RPA with G₀W₀'s edge, and 0.42 higher in HSE06 (20 and 14% of G₀W₀'s gap). DD-PBE0's and HISS's differed from the RPA's by 2 and 4% of it (root mean squares). No energy or level of this defect in an amorphous film was compared with a measurement, so those and their trends with composition are unchecked. We found no sound measured energy of a peroxide of In, Ga or Zn. In crystals, the enthalpies of making Li₂O₂, SrO₂ and BaO₂ from their metals' oxides and O₂ were compared with measured ones, at 298 K and with r²SCAN's harmonic modes. HSE06's were too high by 0.29 eV for each added O (a root mean square; 49% of their size), which misses our bar of 0.2 eV, DD-PBE0's by 49%, HISS's by 41% and r²SCAN's by 27%. HSE06's changes between metals were off by 17% of the measured changes, within our bar of 50%. HSE06's gap of amorphous InGaZnO₄ is 21% under measured ones, and DD-PBE0's and HISS's are 8 to 9% over."], "members": [{"member": "In:Ga:Zn = 1:1:0, cooled at 10 K/ps", "note": "Over 7 of 8 sites, with a standard error of about 0.16. Hops were searched at 8 sites, which lets a form settle lower.", "r²SCAN": -0.27, "HSE06": -0.43, "DD-PBE0": -0.83, "HISS": -0.83, "HSE06, relaxed": -0.47}, {"member": "In:Ga:Zn = 1:1:1, cooled at 10 K/ps", "note": "Over 8 of 8 sites, with a standard error of about 0.07. Hops were searched at 8 sites, which lets a form settle lower.", "r²SCAN": -0.24, "HSE06": -0.42, "DD-PBE0": -0.81, "HISS": -0.82}, {"member": "In:Ga:Zn = 1:1:2, cooled at 30 K/ps", "note": "Over 8 of 8 sites, with a standard error of about 0.14. Hops were searched at 8 sites, which lets a form settle lower.", "r²SCAN": -0.36, "HSE06": -0.55, "DD-PBE0": -0.97, "HISS": -0.98, "HSE06, relaxed": -0.58}, {"member": "In:Ga:Zn = 1:1:4, cooled at 10 K/ps", "note": "Over 6 of 6 sites, with a standard error of about 0.10. Hops were searched at 6 sites, which lets a form settle lower.", "r²SCAN": -0.11, "HSE06": -0.35, "DD-PBE0": -0.74, "HISS": -0.8, "HSE06, relaxed": -0.37}], "agreement": {"margin": 0.23, "all methods": {"on_each_member's_sign": {"agree": 3, "disagree": 0, "too_close_to_tell": 1}, "on_each_pair's_order": {"agree": 0, "disagree": 0, "too_close_to_tell": 6}}, "HSE06 against r²SCAN": {"on_each_member's_sign": {"agree": 3, "disagree": 0, "too_close_to_tell": 1}, "on_each_pair's_order": {"agree": 0, "disagree": 0, "too_close_to_tell": 6}, "mean_difference": -0.193, "mean_absolute_difference_as_percent_of_the_mean_size": 78.6, "mean_absolute_difference_in_changes_between_members_as_percent_of_their_mean_size": null}, "DD-PBE0 against r²SCAN": {"on_each_member's_sign": {"agree": 3, "disagree": 0, "too_close_to_tell": 1}, "on_each_pair's_order": {"agree": 0, "disagree": 0, "too_close_to_tell": 6}, "mean_difference": -0.593, "mean_absolute_difference_as_percent_of_the_mean_size": 241.8, "mean_absolute_difference_in_changes_between_members_as_percent_of_their_mean_size": null}, "HISS against r²SCAN": {"on_each_member's_sign": {"agree": 3, "disagree": 0, "too_close_to_tell": 1}, "on_each_pair's_order": {"agree": 0, "disagree": 0, "too_close_to_tell": 6}, "mean_difference": -0.613, "mean_absolute_difference_as_percent_of_the_mean_size": 250.0, "mean_absolute_difference_in_changes_between_members_as_percent_of_their_mean_size": null}, "HSE06, relaxed against r²SCAN": {"on_each_member's_sign": {"agree": 2, "disagree": 0, "too_close_to_tell": 1}, "on_each_pair's_order": {"agree": 0, "disagree": 0, "too_close_to_tell": 3}, "mean_difference": -0.227, "mean_absolute_difference_as_percent_of_the_mean_size": 91.9, "mean_absolute_difference_in_changes_between_members_as_percent_of_their_mean_size": null}}}, {"quantity": "the mean over sites of the correlation energy U, which is the second electron's level less the first's, in eV", "methods_and_checks": ["Plane-wave PAW DFT in our DFT code, in periodic amorphous cells of about 72 metal atoms that a learned potential quenched and r²SCAN relaxed. r²SCAN found the structures, and the hybrids are single points there. DD-PBE0 has 1/ε∞ of exact exchange, and HISS is a double range-separated hybrid. Each site is an O that was chosen beside its cell's widest void. \"HSE06, relaxed\" is no single point, but has each structure converged again in HSE06. At each charge DFT relaxed starting structures about the site. Where a first round of those gave a form of the wanted sort, with an even number of electrons, a learned potential proposed more. The lowest form of that sort was taken, which needn't be the lowest in the cell. Where hops were searched, it then settled, step by step, into any lower minimum that it reaches with its charge kept, either over less than 0.2 eV or, if that minimum is no hop away, by a way no higher than its lowest hop. The film wasn't annealed about it. The two added O stay bonded: as a molecule at 0, a superoxide at −1 and a peroxide at −2. Unlike other even forms, the molecule was relaxed with spin, as a triplet, and has to keep at least 1.4 of its spin of 2 on its own atoms. Two separate added O may lie lower, and so may the charge −4, as two oxide ions. The first starts lay within about 3.5 Å of the chosen O, and were followed wherever they relaxed to. No dispersion correction was added, which would lower a molecule's energy in the film. Its turning and rattling are treated as harmonic vibrations, which is crude in a wide void. A formation energy has the Fermi level at the same method's conduction edge, counts O from ½O₂ at rest, and has Kumagai and Oba's correction for a charge's images. A level (q/q′) is the Fermi level at which those charges' lowest forms tie. Unless they say otherwise, levels are counted from the same method's conduction edge in the perfect cell, with its atoms at rest, so a positive one is in the band. The valence edge is that cell's highest filled level, and a level under it means that the holes would rather be in the band. Two charges' forms may lie at different places, and what is calculated from both then includes the energy of that move. A site that has no such form, as one that traps nothing, has no value. Two sites that lead to one form count once. The methods share their sites, so they can agree on a difference that is only the sites' scatter. At 30 sites of ten such defects in three compositions, r²SCAN's search was repeated with up to twice the starts and other random shakes. Of their 55 forms, 51 kept their energy within 0.05 eV. The other four differed by 0.3 to 0.5 eV (20 to 35% of r²SCAN's mean gap), two each way, so a search can miss a lower form. In cells four times as large, relaxed again in r²SCAN at the lower cutoff and with no new search, 55 formation energies moved by 0.13 eV, and 39 levels by 0.12 (root mean squares; both about 9% of that gap). Those of charged added O, of two holes and of two trapped electrons moved by up to 0.5. At the same structures, 16 r²SCAN levels differed in VASP by 0.04 eV, and 47 formation energies by 0.08 (root mean squares; 3 and 6% of that gap). From each method's conduction edge, 27 two-electron levels of added O, and of N, F or Cl in an O's place, lay on average 0.60 eV higher in r²SCAN than in the RPA with G₀W₀'s edge, and 0.42 higher in HSE06 (20 and 14% of G₀W₀'s gap). DD-PBE0's and HISS's differed from the RPA's by 2 and 4% of it (root mean squares). No energy or level of this defect in an amorphous film was compared with a measurement, so those and their trends with composition are unchecked. We found no sound measured energy of a peroxide of In, Ga or Zn. In crystals, the enthalpies of making Li₂O₂, SrO₂ and BaO₂ from their metals' oxides and O₂ were compared with measured ones, at 298 K and with r²SCAN's harmonic modes. HSE06's were too high by 0.29 eV for each added O (a root mean square; 49% of their size), which misses our bar of 0.2 eV, DD-PBE0's by 49%, HISS's by 41% and r²SCAN's by 27%. HSE06's changes between metals were off by 17% of the measured changes, within our bar of 50%. HSE06's gap of amorphous InGaZnO₄ is 21% under measured ones, and DD-PBE0's and HISS's are 8 to 9% over."], "members": [{"member": "In:Ga:Zn = 1:1:0, cooled at 10 K/ps", "note": "Over 7 of 8 sites, with a standard error of about 0.20. Hops were searched at 8 sites, which lets a form settle lower.", "r²SCAN": 0.2, "HSE06": 0.24, "DD-PBE0": 0.25, "HISS": 0.31, "HSE06, relaxed": 0.22}, {"member": "In:Ga:Zn = 1:1:1, cooled at 10 K/ps", "note": "Over 8 of 8 sites, with a standard error of about 0.17. Hops were searched at 8 sites, which lets a form settle lower.", "r²SCAN": 0.32, "HSE06": 0.37, "DD-PBE0": 0.38, "HISS": 0.44}, {"member": "In:Ga:Zn = 1:1:2, cooled at 30 K/ps", "note": "Over 8 of 8 sites, with a standard error of about 0.15. Hops were searched at 8 sites, which lets a form settle lower.", "r²SCAN": 0.04, "HSE06": 0.07, "DD-PBE0": 0.06, "HISS": 0.01, "HSE06, relaxed": 0.07}, {"member": "In:Ga:Zn = 1:1:4, cooled at 10 K/ps", "note": "Over 6 of 6 sites, with a standard error of about 0.13. Hops were searched at 6 sites, which lets a form settle lower.", "r²SCAN": 0.44, "HSE06": 0.5, "DD-PBE0": 0.51, "HISS": 0.51, "HSE06, relaxed": 0.49}], "agreement": {"margin": 0.29, "all methods": {"on_each_member's_sign": {"agree": 2, "disagree": 0, "too_close_to_tell": 2}, "on_each_pair's_order": {"agree": 1, "disagree": 0, "too_close_to_tell": 5}}, "HSE06 against r²SCAN": {"on_each_member's_sign": {"agree": 2, "disagree": 0, "too_close_to_tell": 2}, "on_each_pair's_order": {"agree": 1, "disagree": 0, "too_close_to_tell": 5}, "mean_difference": 0.045, "mean_absolute_difference_as_percent_of_the_mean_size": null, "mean_absolute_difference_in_changes_between_members_as_percent_of_their_mean_size": null}, "DD-PBE0 against r²SCAN": {"on_each_member's_sign": {"agree": 2, "disagree": 0, "too_close_to_tell": 2}, "on_each_pair's_order": {"agree": 1, "disagree": 0, "too_close_to_tell": 5}, "mean_difference": 0.05, "mean_absolute_difference_as_percent_of_the_mean_size": null, "mean_absolute_difference_in_changes_between_members_as_percent_of_their_mean_size": null}, "HISS against r²SCAN": {"on_each_member's_sign": {"agree": 2, "disagree": 0, "too_close_to_tell": 2}, "on_each_pair's_order": {"agree": 1, "disagree": 0, "too_close_to_tell": 5}, "mean_difference": 0.0675, "mean_absolute_difference_as_percent_of_the_mean_size": null, "mean_absolute_difference_in_changes_between_members_as_percent_of_their_mean_size": null}, "HSE06, relaxed against r²SCAN": {"on_each_member's_sign": {"agree": 1, "disagree": 0, "too_close_to_tell": 2}, "on_each_pair's_order": {"agree": 1, "disagree": 0, "too_close_to_tell": 2}, "mean_difference": 0.0333, "mean_absolute_difference_as_percent_of_the_mean_size": null, "mean_absolute_difference_in_changes_between_members_as_percent_of_their_mean_size": null}}}, {"quantity": "the mean over sites of the formation energy at charge 0, in eV", "methods_and_checks": ["Plane-wave PAW DFT in our DFT code, in periodic amorphous cells of about 72 metal atoms that a learned potential quenched and r²SCAN relaxed. r²SCAN found the structures, and the hybrids are single points there. DD-PBE0 has 1/ε∞ of exact exchange, and HISS is a double range-separated hybrid. Each site is an O that was chosen beside its cell's widest void. \"HSE06, relaxed\" is no single point, but has each structure converged again in HSE06. At each charge DFT relaxed starting structures about the site. Where a first round of those gave a form of the wanted sort, with an even number of electrons, a learned potential proposed more. The lowest form of that sort was taken, which needn't be the lowest in the cell. Where hops were searched, it then settled, step by step, into any lower minimum that it reaches with its charge kept, either over less than 0.2 eV or, if that minimum is no hop away, by a way no higher than its lowest hop. The film wasn't annealed about it. The two added O stay bonded: as a molecule at 0, a superoxide at −1 and a peroxide at −2. Unlike other even forms, the molecule was relaxed with spin, as a triplet, and has to keep at least 1.4 of its spin of 2 on its own atoms. Two separate added O may lie lower, and so may the charge −4, as two oxide ions. The first starts lay within about 3.5 Å of the chosen O, and were followed wherever they relaxed to. No dispersion correction was added, which would lower a molecule's energy in the film. Its turning and rattling are treated as harmonic vibrations, which is crude in a wide void. A formation energy has the Fermi level at the same method's conduction edge, counts O from ½O₂ at rest, and has Kumagai and Oba's correction for a charge's images. A level (q/q′) is the Fermi level at which those charges' lowest forms tie. Unless they say otherwise, levels are counted from the same method's conduction edge in the perfect cell, with its atoms at rest, so a positive one is in the band. The valence edge is that cell's highest filled level, and a level under it means that the holes would rather be in the band. Two charges' forms may lie at different places, and what is calculated from both then includes the energy of that move. A site that has no such form, as one that traps nothing, has no value. Two sites that lead to one form count once. The methods share their sites, so they can agree on a difference that is only the sites' scatter. At 30 sites of ten such defects in three compositions, r²SCAN's search was repeated with up to twice the starts and other random shakes. Of their 55 forms, 51 kept their energy within 0.05 eV. The other four differed by 0.3 to 0.5 eV (20 to 35% of r²SCAN's mean gap), two each way, so a search can miss a lower form. In cells four times as large, relaxed again in r²SCAN at the lower cutoff and with no new search, 55 formation energies moved by 0.13 eV, and 39 levels by 0.12 (root mean squares; both about 9% of that gap). Those of charged added O, of two holes and of two trapped electrons moved by up to 0.5. At the same structures, 16 r²SCAN levels differed in VASP by 0.04 eV, and 47 formation energies by 0.08 (root mean squares; 3 and 6% of that gap). From each method's conduction edge, 27 two-electron levels of added O, and of N, F or Cl in an O's place, lay on average 0.60 eV higher in r²SCAN than in the RPA with G₀W₀'s edge, and 0.42 higher in HSE06 (20 and 14% of G₀W₀'s gap). DD-PBE0's and HISS's differed from the RPA's by 2 and 4% of it (root mean squares). No energy or level of this defect in an amorphous film was compared with a measurement, so those and their trends with composition are unchecked. We found no sound measured energy of a peroxide of In, Ga or Zn. In crystals, the enthalpies of making Li₂O₂, SrO₂ and BaO₂ from their metals' oxides and O₂ were compared with measured ones, at 298 K and with r²SCAN's harmonic modes. HSE06's were too high by 0.29 eV for each added O (a root mean square; 49% of their size), which misses our bar of 0.2 eV, DD-PBE0's by 49%, HISS's by 41% and r²SCAN's by 27%. HSE06's changes between metals were off by 17% of the measured changes, within our bar of 50%. HSE06's gap of amorphous InGaZnO₄ is 21% under measured ones, and DD-PBE0's and HISS's are 8 to 9% over."], "members": [{"member": "In:Ga:Zn = 1:1:0, cooled at 10 K/ps", "note": "Over 8 of 8 sites, with a standard error of about 0.15. Hops were searched at 8 sites, which lets a form settle lower.", "r²SCAN": 0.75, "HSE06": 1.2, "DD-PBE0": 1.18, "HISS": 1.13, "HSE06, relaxed": 1.18}, {"member": "In:Ga:Zn = 1:1:1, cooled at 10 K/ps", "note": "Over 8 of 8 sites, with a standard error of about 0.15. Hops were searched at 8 sites, which lets a form settle lower.", "r²SCAN": 0.59, "HSE06": 1.03, "DD-PBE0": 1.01, "HISS": 0.94, "HSE06, relaxed": 1.01}, {"member": "In:Ga:Zn = 1:1:2, cooled at 30 K/ps", "note": "Over 8 of 8 sites, with a standard error of about 0.15. Hops were searched at 8 sites, which lets a form settle lower.", "r²SCAN": 0.53, "HSE06": 0.96, "DD-PBE0": 0.94, "HISS": 0.85, "HSE06, relaxed": 0.95}, {"member": "In:Ga:Zn = 1:1:4, cooled at 10 K/ps", "note": "Over 6 of 6 sites, with a standard error of about 0.13. Hops were searched at 6 sites, which lets a form settle lower.", "r²SCAN": 0.49, "HSE06": 1.02, "DD-PBE0": 1.0, "HISS": 0.95, "HSE06, relaxed": 0.97}], "agreement": {"margin": 0.22, "all methods": {"on_each_member's_sign": {"agree": 4, "disagree": 0}, "on_each_pair's_order": {"agree": 0, "disagree": 0, "too_close_to_tell": 6}}, "HSE06 against r²SCAN": {"on_each_member's_sign": {"agree": 4, "disagree": 0}, "on_each_pair's_order": {"agree": 0, "disagree": 0, "too_close_to_tell": 6}, "mean_difference": 0.463, "mean_absolute_difference_as_percent_of_the_mean_size": 78.4, "mean_absolute_difference_in_changes_between_members_as_percent_of_their_mean_size": null}, "DD-PBE0 against r²SCAN": {"on_each_member's_sign": {"agree": 4, "disagree": 0}, "on_each_pair's_order": {"agree": 0, "disagree": 0, "too_close_to_tell": 6}, "mean_difference": 0.443, "mean_absolute_difference_as_percent_of_the_mean_size": 75.0, "mean_absolute_difference_in_changes_between_members_as_percent_of_their_mean_size": null}, "HISS against r²SCAN": {"on_each_member's_sign": {"agree": 4, "disagree": 0}, "on_each_pair's_order": {"agree": 0, "disagree": 0, "too_close_to_tell": 6}, "mean_difference": 0.377, "mean_absolute_difference_as_percent_of_the_mean_size": 64.0, "mean_absolute_difference_in_changes_between_members_as_percent_of_their_mean_size": null}, "HSE06, relaxed against r²SCAN": {"on_each_member's_sign": {"agree": 4, "disagree": 0}, "on_each_pair's_order": {"agree": 0, "disagree": 0, "too_close_to_tell": 6}, "mean_difference": 0.438, "mean_absolute_difference_as_percent_of_the_mean_size": 74.2, "mean_absolute_difference_in_changes_between_members_as_percent_of_their_mean_size": null}}}, {"quantity": "the mean over sites of the formation energy at charge −1, in eV", "methods_and_checks": ["Plane-wave PAW DFT in our DFT code, in periodic amorphous cells of about 72 metal atoms that a learned potential quenched and r²SCAN relaxed. r²SCAN found the structures, and the hybrids are single points there. DD-PBE0 has 1/ε∞ of exact exchange, and HISS is a double range-separated hybrid. Each site is an O that was chosen beside its cell's widest void. \"HSE06, relaxed\" is no single point, but has each structure converged again in HSE06. At each charge DFT relaxed starting structures about the site. Where a first round of those gave a form of the wanted sort, with an even number of electrons, a learned potential proposed more. The lowest form of that sort was taken, which needn't be the lowest in the cell. Where hops were searched, it then settled, step by step, into any lower minimum that it reaches with its charge kept, either over less than 0.2 eV or, if that minimum is no hop away, by a way no higher than its lowest hop. The film wasn't annealed about it. The two added O stay bonded: as a molecule at 0, a superoxide at −1 and a peroxide at −2. Unlike other even forms, the molecule was relaxed with spin, as a triplet, and has to keep at least 1.4 of its spin of 2 on its own atoms. Two separate added O may lie lower, and so may the charge −4, as two oxide ions. The first starts lay within about 3.5 Å of the chosen O, and were followed wherever they relaxed to. No dispersion correction was added, which would lower a molecule's energy in the film. Its turning and rattling are treated as harmonic vibrations, which is crude in a wide void. A formation energy has the Fermi level at the same method's conduction edge, counts O from ½O₂ at rest, and has Kumagai and Oba's correction for a charge's images. A level (q/q′) is the Fermi level at which those charges' lowest forms tie. Unless they say otherwise, levels are counted from the same method's conduction edge in the perfect cell, with its atoms at rest, so a positive one is in the band. The valence edge is that cell's highest filled level, and a level under it means that the holes would rather be in the band. Two charges' forms may lie at different places, and what is calculated from both then includes the energy of that move. A site that has no such form, as one that traps nothing, has no value. Two sites that lead to one form count once. The methods share their sites, so they can agree on a difference that is only the sites' scatter. At 30 sites of ten such defects in three compositions, r²SCAN's search was repeated with up to twice the starts and other random shakes. Of their 55 forms, 51 kept their energy within 0.05 eV. The other four differed by 0.3 to 0.5 eV (20 to 35% of r²SCAN's mean gap), two each way, so a search can miss a lower form. In cells four times as large, relaxed again in r²SCAN at the lower cutoff and with no new search, 55 formation energies moved by 0.13 eV, and 39 levels by 0.12 (root mean squares; both about 9% of that gap). Those of charged added O, of two holes and of two trapped electrons moved by up to 0.5. At the same structures, 16 r²SCAN levels differed in VASP by 0.04 eV, and 47 formation energies by 0.08 (root mean squares; 3 and 6% of that gap). From each method's conduction edge, 27 two-electron levels of added O, and of N, F or Cl in an O's place, lay on average 0.60 eV higher in r²SCAN than in the RPA with G₀W₀'s edge, and 0.42 higher in HSE06 (20 and 14% of G₀W₀'s gap). DD-PBE0's and HISS's differed from the RPA's by 2 and 4% of it (root mean squares). No energy or level of this defect in an amorphous film was compared with a measurement, so those and their trends with composition are unchecked. We found no sound measured energy of a peroxide of In, Ga or Zn. In crystals, the enthalpies of making Li₂O₂, SrO₂ and BaO₂ from their metals' oxides and O₂ were compared with measured ones, at 298 K and with r²SCAN's harmonic modes. HSE06's were too high by 0.29 eV for each added O (a root mean square; 49% of their size), which misses our bar of 0.2 eV, DD-PBE0's by 49%, HISS's by 41% and r²SCAN's by 27%. HSE06's changes between metals were off by 17% of the measured changes, within our bar of 50%. HSE06's gap of amorphous InGaZnO₄ is 21% under measured ones, and DD-PBE0's and HISS's are 8 to 9% over."], "members": [{"member": "In:Ga:Zn = 1:1:0, cooled at 10 K/ps", "note": "Over 8 of 8 sites, with a standard error of about 0.12. Hops were searched at 8 sites, which lets a form settle lower.", "r²SCAN": 0.3, "HSE06": 0.55, "DD-PBE0": 0.12, "HISS": 0.0, "HSE06, relaxed": 0.5}, {"member": "In:Ga:Zn = 1:1:1, cooled at 10 K/ps", "note": "Over 7 of 8 sites, with a standard error of about 0.11. Hops were searched at 8 sites, which lets a form settle lower.", "r²SCAN": 0.01, "HSE06": 0.22, "DD-PBE0": -0.22, "HISS": -0.36, "HSE06, relaxed": 0.18}, {"member": "In:Ga:Zn = 1:1:2, cooled at 30 K/ps", "note": "Over 8 of 8 sites, with a standard error of about 0.17. Hops were searched at 8 sites, which lets a form settle lower.", "r²SCAN": 0.14, "HSE06": 0.35, "DD-PBE0": -0.09, "HISS": -0.14, "HSE06, relaxed": 0.3}, {"member": "In:Ga:Zn = 1:1:4, cooled at 10 K/ps", "note": "Over 6 of 6 sites, with a standard error of about 0.14. Hops were searched at 6 sites, which lets a form settle lower.", "r²SCAN": -0.06, "HSE06": 0.16, "DD-PBE0": -0.25, "HISS": -0.36, "HSE06, relaxed": 0.12}], "agreement": {"margin": 0.24, "all methods": {"on_each_member's_sign": {"agree": 0, "disagree": 0, "too_close_to_tell": 4}, "on_each_pair's_order": {"agree": 2, "disagree": 0, "too_close_to_tell": 4}}, "HSE06 against r²SCAN": {"on_each_member's_sign": {"agree": 1, "disagree": 0, "too_close_to_tell": 3}, "on_each_pair's_order": {"agree": 2, "disagree": 0, "too_close_to_tell": 4}, "mean_difference": 0.223, "mean_absolute_difference_as_percent_of_the_mean_size": null, "mean_absolute_difference_in_changes_between_members_as_percent_of_their_mean_size": null}, "DD-PBE0 against r²SCAN": {"on_each_member's_sign": {"agree": 0, "disagree": 0, "too_close_to_tell": 4}, "on_each_pair's_order": {"agree": 2, "disagree": 0, "too_close_to_tell": 4}, "mean_difference": -0.208, "mean_absolute_difference_as_percent_of_the_mean_size": null, "mean_absolute_difference_in_changes_between_members_as_percent_of_their_mean_size": null}, "HISS against r²SCAN": {"on_each_member's_sign": {"agree": 0, "disagree": 0, "too_close_to_tell": 4}, "on_each_pair's_order": {"agree": 2, "disagree": 0, "too_close_to_tell": 4}, "mean_difference": -0.312, "mean_absolute_difference_as_percent_of_the_mean_size": null, "mean_absolute_difference_in_changes_between_members_as_percent_of_their_mean_size": null}, "HSE06, relaxed against r²SCAN": {"on_each_member's_sign": {"agree": 1, "disagree": 0, "too_close_to_tell": 3}, "on_each_pair's_order": {"agree": 2, "disagree": 0, "too_close_to_tell": 4}, "mean_difference": 0.177, "mean_absolute_difference_as_percent_of_the_mean_size": null, "mean_absolute_difference_in_changes_between_members_as_percent_of_their_mean_size": null}}}, {"quantity": "the mean over sites of the formation energy at charge −2, in eV", "methods_and_checks": ["Plane-wave PAW DFT in our DFT code, in periodic amorphous cells of about 72 metal atoms that a learned potential quenched and r²SCAN relaxed. r²SCAN found the structures, and the hybrids are single points there. DD-PBE0 has 1/ε∞ of exact exchange, and HISS is a double range-separated hybrid. Each site is an O that was chosen beside its cell's widest void. \"HSE06, relaxed\" is no single point, but has each structure converged again in HSE06. At each charge DFT relaxed starting structures about the site. Where a first round of those gave a form of the wanted sort, with an even number of electrons, a learned potential proposed more. The lowest form of that sort was taken, which needn't be the lowest in the cell. Where hops were searched, it then settled, step by step, into any lower minimum that it reaches with its charge kept, either over less than 0.2 eV or, if that minimum is no hop away, by a way no higher than its lowest hop. The film wasn't annealed about it. The two added O stay bonded: as a molecule at 0, a superoxide at −1 and a peroxide at −2. Unlike other even forms, the molecule was relaxed with spin, as a triplet, and has to keep at least 1.4 of its spin of 2 on its own atoms. Two separate added O may lie lower, and so may the charge −4, as two oxide ions. The first starts lay within about 3.5 Å of the chosen O, and were followed wherever they relaxed to. No dispersion correction was added, which would lower a molecule's energy in the film. Its turning and rattling are treated as harmonic vibrations, which is crude in a wide void. A formation energy has the Fermi level at the same method's conduction edge, counts O from ½O₂ at rest, and has Kumagai and Oba's correction for a charge's images. A level (q/q′) is the Fermi level at which those charges' lowest forms tie. Unless they say otherwise, levels are counted from the same method's conduction edge in the perfect cell, with its atoms at rest, so a positive one is in the band. The valence edge is that cell's highest filled level, and a level under it means that the holes would rather be in the band. Two charges' forms may lie at different places, and what is calculated from both then includes the energy of that move. A site that has no such form, as one that traps nothing, has no value. Two sites that lead to one form count once. The methods share their sites, so they can agree on a difference that is only the sites' scatter. At 30 sites of ten such defects in three compositions, r²SCAN's search was repeated with up to twice the starts and other random shakes. Of their 55 forms, 51 kept their energy within 0.05 eV. The other four differed by 0.3 to 0.5 eV (20 to 35% of r²SCAN's mean gap), two each way, so a search can miss a lower form. In cells four times as large, relaxed again in r²SCAN at the lower cutoff and with no new search, 55 formation energies moved by 0.13 eV, and 39 levels by 0.12 (root mean squares; both about 9% of that gap). Those of charged added O, of two holes and of two trapped electrons moved by up to 0.5. At the same structures, 16 r²SCAN levels differed in VASP by 0.04 eV, and 47 formation energies by 0.08 (root mean squares; 3 and 6% of that gap). From each method's conduction edge, 27 two-electron levels of added O, and of N, F or Cl in an O's place, lay on average 0.60 eV higher in r²SCAN than in the RPA with G₀W₀'s edge, and 0.42 higher in HSE06 (20 and 14% of G₀W₀'s gap). DD-PBE0's and HISS's differed from the RPA's by 2 and 4% of it (root mean squares). No energy or level of this defect in an amorphous film was compared with a measurement, so those and their trends with composition are unchecked. We found no sound measured energy of a peroxide of In, Ga or Zn. In crystals, the enthalpies of making Li₂O₂, SrO₂ and BaO₂ from their metals' oxides and O₂ were compared with measured ones, at 298 K and with r²SCAN's harmonic modes. HSE06's were too high by 0.29 eV for each added O (a root mean square; 49% of their size), which misses our bar of 0.2 eV, DD-PBE0's by 49%, HISS's by 41% and r²SCAN's by 27%. HSE06's changes between metals were off by 17% of the measured changes, within our bar of 50%. HSE06's gap of amorphous InGaZnO₄ is 21% under measured ones, and DD-PBE0's and HISS's are 8 to 9% over."], "members": [{"member": "In:Ga:Zn = 1:1:0, cooled at 10 K/ps", "note": "Over 7 of 8 sites, with a standard error of about 0.21. Hops were searched at 8 sites, which lets a form settle lower.", "r²SCAN": 0.0, "HSE06": 0.09, "DD-PBE0": -0.73, "HISS": -0.86, "HSE06, relaxed": 0.0}, {"member": "In:Ga:Zn = 1:1:1, cooled at 10 K/ps", "note": "Over 7 of 8 sites, with a standard error of about 0.12. Hops were searched at 8 sites, which lets a form settle lower.", "r²SCAN": -0.24, "HSE06": -0.19, "DD-PBE0": -1.03, "HISS": -1.16, "HSE06, relaxed": -0.28}, {"member": "In:Ga:Zn = 1:1:2, cooled at 30 K/ps", "note": "Over 8 of 8 sites, with a standard error of about 0.21. Hops were searched at 8 sites, which lets a form settle lower.", "r²SCAN": -0.22, "HSE06": -0.2, "DD-PBE0": -1.06, "HISS": -1.12, "HSE06, relaxed": -0.27}, {"member": "In:Ga:Zn = 1:1:4, cooled at 10 K/ps", "note": "Over 6 of 6 sites, with a standard error of about 0.09. Hops were searched at 6 sites, which lets a form settle lower.", "r²SCAN": -0.17, "HSE06": -0.18, "DD-PBE0": -0.99, "HISS": -1.16, "HSE06, relaxed": -0.25}], "agreement": {"margin": 0.3, "all methods": {"on_each_member's_sign": {"agree": 0, "disagree": 0, "too_close_to_tell": 4}, "on_each_pair's_order": {"agree": 0, "disagree": 0, "too_close_to_tell": 6}}, "HSE06 against r²SCAN": {"on_each_member's_sign": {"agree": 0, "disagree": 0, "too_close_to_tell": 4}, "on_each_pair's_order": {"agree": 0, "disagree": 0, "too_close_to_tell": 6}, "mean_difference": 0.0375, "mean_absolute_difference_as_percent_of_the_mean_size": null, "mean_absolute_difference_in_changes_between_members_as_percent_of_their_mean_size": null}, "DD-PBE0 against r²SCAN": {"on_each_member's_sign": {"agree": 0, "disagree": 0, "too_close_to_tell": 4}, "on_each_pair's_order": {"agree": 0, "disagree": 0, "too_close_to_tell": 6}, "mean_difference": -0.795, "mean_absolute_difference_as_percent_of_the_mean_size": null, "mean_absolute_difference_in_changes_between_members_as_percent_of_their_mean_size": null}, "HISS against r²SCAN": {"on_each_member's_sign": {"agree": 0, "disagree": 0, "too_close_to_tell": 4}, "on_each_pair's_order": {"agree": 0, "disagree": 0, "too_close_to_tell": 6}, "mean_difference": -0.917, "mean_absolute_difference_as_percent_of_the_mean_size": null, "mean_absolute_difference_in_changes_between_members_as_percent_of_their_mean_size": null}, "HSE06, relaxed against r²SCAN": {"on_each_member's_sign": {"agree": 0, "disagree": 0, "too_close_to_tell": 4}, "on_each_pair's_order": {"agree": 0, "disagree": 0, "too_close_to_tell": 6}, "mean_difference": -0.0425, "mean_absolute_difference_as_percent_of_the_mean_size": null, "mean_absolute_difference_in_changes_between_members_as_percent_of_their_mean_size": null}}}]}